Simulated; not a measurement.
{"formula": "K2CuGa3Se6", "space_group": "C2/c", "property": "relaxed structure and ground state", "method": {"name": "rev-vdW-DF2", "program": "VASP 6.6.1", "in_general": "The crystal is relaxed with density functional theory in VASP, a plane-wave PAW code, using rev-vdW-DF2, a nonlocal van der Waals functional, with spin. DFT starts from a learned potential's guess (PET-MAD or PET-OMat) where that lies near the starting structure, and from the starting structure too where the guess goes far. A few collinear magnetic orders are tried wherever a moment survives, and the relaxation keeps the starting symmetry unless such an order lowers it. All this is at 0 K, for perfectly ordered crystals, without zero-point energy, spin–orbit coupling or a Hubbard U. VASP gives the energies, forces and stresses, and our own optimiser moves the atoms and the cell, with the stress corrected for the finite cutoff."}, "structure": {"cell": {"a": 11.081, "b": 11.1, "c": 20.819, "beta": 97.72}, "sites": [["K", "8f", 0.0856, 0.1919, 0.0807], ["K", "8f", 0.1704, 0.4337, 0.419], ["Cu", "8f", 0.2504, 0.3132, 0.2501], ["Ga", "4e", 0, 0.0583, 0.25], ["Ga", "4e", 0, 0.5677, 0.25], ["Ga", "8f", 0.0338, 0.1872, 0.8819], ["Ga", "8f", 0.217, 0.4367, 0.6188], ["Se", "8f", 0.0888, 0.2973, 0.5477], ["Se", "8f", 0.0999, 0.4324, 0.1807], ["Se", "8f", 0.115, 0.0559, 0.6795], ["Se", "8f", 0.1345, 0.1939, 0.3193], ["Se", "8f", 0.1511, 0.3182, 0.8203], ["Se", "8f", 0.1915, 0.0764, 0.9525]], "relaxed_in": "rev-vdW-DF2", "starting_structure": "a measured one from the Crystallography Open Database", "before_relaxation": {"space_group": "C2/c", "cell": {"a": 11.031, "b": 11.05, "c": 20.808, "beta": 97.71}, "sites": [["K", "8f", 0.0847, 0.1906, 0.0797], ["K", "8f", 0.1667, 0.4371, 0.4196], ["Cu", "8f", 0.2499, 0.3129, 0.2504], ["Ga", "4e", 0, 0.0569, 0.25], ["Ga", "4e", 0, 0.5678, 0.25], ["Ga", "8f", 0.0323, 0.1871, 0.8809], ["Ga", "8f", 0.2174, 0.4381, 0.6202], ["Se", "8f", 0.0854, 0.302, 0.5499], ["Se", "8f", 0.101, 0.4343, 0.1808], ["Se", "8f", 0.1129, 0.0582, 0.6795], ["Se", "8f", 0.1355, 0.1903, 0.3184], ["Se", "8f", 0.1479, 0.3168, 0.8204], ["Se", "8f", 0.1862, 0.0725, 0.9505]]}}, "values": {"volume_Å3_per_atom": 26.43, "density_g_per_cm3": 4.32, "formation_energy_eV_per_atom": -0.799, "band_gap_eV": 1.1, "least_direct_gap_eV": 1.1, "magnetic_order": "none"}, "measured": ["Measured at an unlisted temperature: a = 11.031 Å, b = 11.050 Å, c = 20.808 Å and β = 97.71° (Ma et al., Inorganic Chemistry, 2003; COD 4313156). The relaxed volume is 1.0% larger. In the measured cell, the relaxed fractional coordinates put every atom within 0.09 Å of its measured place."], "notes_on_the_results": {"notes": ["Relaxed K₂CuGa₃Se₆: space group C2/c, 48 atoms in the primitive cell, 26.43 Å³ per atom, 4.32 g/cm³", "Neighbours: K1 and K2 have 7 Se at 3.30 to 3.70 Å [1 more Se at 4.26 to 4.27 Å]. Cu has 4 Se (2 at 2.43 and 2 at 2.44 Å) [CuSe₄ tetrahedron, angles 106 to 116°]. Ga1, Ga2, Ga3 and Ga4 have 4 Se at 2.43 to 2.46 Å [GaSe₄ tetrahedron, angles 103 to 117°]. Se1 and Se6 have 2 Ga at 2.46 Å (106° apart) and 3 K at 3.30 to 3.70 Å. Se2, Se3, Se4 and Se5 have 2 Ga at 2.43 to 2.45 Å, 1 Cu at 2.43 to 2.44 Å and 2 K at 3.34 to 3.43 Å. The shortest Ga–Ga distance is 3.85 Å, Cu–Ga 3.87 Å, K–K 3.91 Å and K–Cu 3.97 Å.", "Formation energy: −0.799 eV per atom, from bcc K (space group Im-3m), fcc Cu (space group Fm-3m), α-Ga (space group Cmce) and trigonal Se (space group P3_121).", "Magnetism: no moments survive from a start with parallel spins.", "Band gap (rev-vdW-DF2): 1.10 eV, direct, at Γ."]}, "run_times": {"this_calculation": ["The learned potential PET-MAD, first guess at the structure, which DFT may not use (48 atoms): 14 s on 4 vCPUs (AMD EPYC).", "VASP, rev-vdW-DF2 single point, 2 runs (48 atoms): 6.8 min (9 k-points, spin-polarised, light settings) and 9.9 min (18 k-points) on 32 vCPUs.", "The learned potential PET-OMat, finite-difference Hessian to precondition DFT's relaxation (48 atoms): 14 s on 4 vCPUs (AMD EPYC).", "VASP, rev-vdW-DF2 relaxation (48 atoms, 9 k-points, 3 steps): 16 min on 32 vCPUs (Intel Xeon).", "VASP, rev-vdW-DF2 single point with band energies (48 atoms, 9 k-points, bands at 53 k-points): 29 min on 32 vCPUs (AMD EPYC).", "Together these used 33 vCPU-hours."]}}